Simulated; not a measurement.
{"formula": "Sr2Au6Al", "space_group": "Fm-3m", "property": "orbital make-up of the electronic states", "method": {"name": "r²SCAN, with Löwdin's projections of the states", "program": "our DFT code", "known_error": "In our tests on 61 crystals, our DFT code and VASP agreed within 0.05 eV on a centre and 1 point on a share nine times in ten, but another choice of orbitals often changes a share by 10 to 60% of itself, and typically moves a centre by 0.1 eV, or by 0.3 for an early metal's d and 0.7 for a metal's p."}, "notes": ["Our DFT code projects the states on free atoms' orbitals, made orthogonal by Löwdin's method, and our own script averages over energy, so counts and shares are approximate.", "A shell's centre is the mean energy of the middle 80% of its filled states, over all its element's atoms, and its marks are the means around their 10% and 90% points. Its count includes its share of the bonds, so a formally empty shell has one too.", "Energies are from the Fermi level, and states are counted down to −12 eV, or −17 for Al 3p. A shell may have gaps between its marks, so its centre is a mean and needn't be a level. Weight in a distant band can pull a mark far out, and the centre too.", "Densities of states are of both spins, and are converged to about 5%, except beside narrow peaks and in dips. Those at the Fermi level are averaged over about 0.1 eV, so beside a steep edge they take in its tail.", "The empty d shell of Sr is projected on for the shares, and not for the counts.", "The d shell of Sr is wide enough to take in part of the neighbours' states, so its weight at the Fermi level can be too high.", "These states are calculated without spin–orbit coupling, which would split Au 5d."], "caution": "Some of these results are doubtful; see the notes after them.", "structure": {"cell": {"a": 9.286}, "sites": [["Sr", "8c", 0.25, 0.25, 0.25], ["Au", "24e", 0.2759, 0, 0], ["Al", "4a", 0, 0, 0]], "relaxed_in": "r²SCAN", "starting_structure": "a calculated one from the Alexandria database"}, "values": {"filled_shells": {"Au 5d": {"electrons_per_atom": 9.8, "centre_eV": -4.59, "lower_mark_eV": -5.8, "upper_mark_eV": -3.3}, "Al 3p": {"electrons_per_atom": 2.7, "centre_eV": -3.56, "lower_mark_eV": -6.3, "upper_mark_eV": -1.0}}, "states_at_the_fermi_level_per_eV_per_atom": 0.29, "mean_states_per_eV_per_atom_in_ranges_from_the_fermi_level": {"−1.5 to 0 eV": 0.24, "−0.3 to 0 eV": 0.22, "0 to 0.3 eV": 0.33, "0 to 1.5 eV": 0.39}, "shares_at_the_fermi_level_percent": {"Sr 4d": 27, "Au 5d": 11, "Al 3p": 10, "the rest": 51}, "states_at_the_fermi_level_per_eV_per_atom_of_its_element": {"Sr 4d": 0.35, "Au 5d": 0.048, "Al 3p": 0.27}}, "ground_state": {"method": "r²SCAN", "program": "our DFT code", "energy_above_hull_meV_per_atom": 20, "magnetic_order": "none"}, "notes_on_the_results": {"notes": ["Within 1.5 eV of the Fermi level the density of states, per eV and atom and averaged over about 0.1 eV, is highest (0.50) at +1.20 eV. Within 1.5 eV of the Fermi level it is lowest (0.16) at −1.40 eV.", "The rest of the states lies in shells that aren't named, such as most elements' outer s, or in no orbital, as between the atoms. At the Fermi level it is so large that the named shells are a poor description. Most metals' empty p shells aren't projected on, so their neighbours' counts and shares take in part of that weight."]}, "run_times": {"this_property": ["Our DFT code, r²SCAN single point with density of states, 2 runs (9 atoms, 7×7×7 k-mesh, 12×12×12 k-mesh for the density of states): 30 to 31 s each on 4 vCPUs (AMD EPYC).", "Of these, the runs added for the analysis of the shells (methods run: r²SCAN) used 2.1 vCPU-minutes.", "Of these, the runs added for the analysis of the Fermi level (methods run: r²SCAN) used 2.0 vCPU-minutes.", "A calculation may also rest on runs that weren't added for it."]}}